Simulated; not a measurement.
{"formula": "Sr2YCu2CoO7", "space_group": "Fmmm", "property": "refractive index and optical absorption", "method": {"name": "r²SCAN+U by independent particles, moved to HSE06's gap, without excitons, local fields, phonons or spin–orbit coupling", "program": "dft", "known_error": "We have no test on magnets, and in our tests on 54 other crystals with direct gaps over 1.2 eV, it missed the refractive index measured below the gap by 3% on average."}, "notes": ["HSE06 can hold up moments and open a false gap in a compound that is really a metal, as many with one d electron or a mixed valence are.", "The onsets share the error of HSE06's gap. In our tests on 44 magnetic insulators of 3d metals, HSE06 missed the measured gap, mostly an edge of absorption, by 0.7 eV on average, and was usually too wide.", "Coordinates of k are in the reciprocal axes of the conventional cell.", "The remaining notes are on the crystal's structure and ground state.", "r²SCAN binds monovalent Cu in oxides too weakly against divalent Cu and the metal, by about 0.1 eV for each Cu atom in our test against measurement. So it makes Cu₂O unstable against CuO and Cu, though the real one is stable.", "r²SCAN+U can choose the wrong magnetic order, or give one to a crystal that really has none."], "caution": "Some of these results are doubtful; see the notes after them.", "values": {"refractive_index_at_long_wavelengths": 2.19, "electronic_permittivity": 4.81, "refractive_index_at_589_nm": 2.35, "refractive_index_at_589_nm_by_polarisation": {"along a": 2.47, "along b": 2.45, "along c": 2.11}, "birefringence_at_long_wavelengths": 0.238, "birefringence_at_589_nm": 0.362, "abbe_number": 8.3, "onset_of_direct_absorption_at_1_per_μm_eV": 3.09, "onset_above_band_gap_eV": 0.28, "onset_of_direct_absorption_at_10_per_μm_eV": 3.38, "direct_absorption_at_589_nm_per_μm": 0, "efficiency_of_an_ideal_solar_cell_0.5_μm_thick_by_direct_absorption_percent": 3.8}, "structure": {"cell": {"a": 7.628, "b": 7.671, "c": 22.924}, "sites": [["Sr", "16m", 0, 0.2399, 0.0992], ["Y", "8c", 0, 0.25, 0.25], ["Cu", "16n", 0.2494, 0, 0.3212], ["Co", "8g", 0.3104, 0, 0], ["O", "8h", 0, 0.3276, 0], ["O", "8i", 0, 0, 0.1883], ["O", "8i", 0, 0, 0.314], ["O", "16j", 0.25, 0.25, 0.1867], ["O", "16n", 0.2329, 0, 0.075]], "relaxed_in": "r²SCAN+U (U = 2.3 eV on Co)", "starting_structure": "a calculated one from the Alexandria database"}, "ground_state": {"method": "r²SCAN+U", "program": "dft", "energy_above_hull_meV_per_atom": 13, "magnetic_order": "ferrimagnetic"}, "notes_on_the_results": {"notes": ["Every transition is moved up by 2.10 eV, which makes the least direct gap 2.94 eV, as in HSE06. The band gap in HSE06 is 2.81 eV, and without phonons nothing is absorbed between the two.", "The transition across r²SCAN+U's least direct gap, at the zone-boundary point k = (0, 1, 0), is forbidden or nearly so: its Kane energy 2|p|²/m is under 0.01 eV. No transition at that point up to 3.0 eV higher has a mean Kane energy of 1 eV.", "Some polarisation reaches 1 per μm at 2.98 eV, and at 3.21 eV all of them do, a spread of 0.23 eV. By axis, it is first reached at 3.01 eV along a, 3.21 eV along b and 2.98 eV along c. In between, the strongest absorption falls back to 1.4 per μm, at 3.06 eV.", "Up to 10 eV, the mean ε₂, smoothed by 0.1 eV, has peaks of 11 at 3.5 eV and 3.4 at 5.4 eV.", "Sunlight (AM1.5G) offers 3.1 mA/cm² above the band gap of 2.81 eV, of which a film 500 nm thick on a mirror, with no reflection at its front, absorbs 1.7 by direct transitions. With only the radiative loss of a perfect absorber with that gap, a film's efficiency would be 3.8%. That is as uncertain as the absorption near the edge.", "The shift exceeds the gap that it corrects, so the strength of the absorption near the edge is uncertain. Where that absorption is strong, the index is uncertain too, even at long wavelengths. In a magnet one shift for all transitions is crude, and those within an ion's own shell, which colour many such crystals, are missing. Its magnetic order, with its orbitals, has less symmetry than the given structure, and so adds to any difference between polarisations. Domains, or warmth, would average that part out.", "The remaining notes are on the crystal's structure and ground state.", "The crystal has moments on Cu, which has no U, and in our tests on such compounds the gap in r²SCAN+U was typically a third of HSE06's."]}, "run_times": {"this_property": ["HSE06 single point with band energies (26 atoms, 25 k-points, bands at 4 k-points, spin-polarised): 93 s on 16 vCPUs (AMD EPYC).", "r²SCAN+U single point with independent-particle optics (26 atoms, 135 k-points, 246 bands, k·p interpolation between the k-points, spin-polarised): 2.7 min on 16 vCPUs (AMD EPYC).", "r²SCAN+U single point with independent-particle optics (26 atoms, 135 k-points, 1 k-point for the optics, 73 empty bands, spin-polarised): 2.1 min on 16 vCPUs (AMD EPYC).", "Together these used 1.7 vCPU-hours."]}}